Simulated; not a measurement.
{"formula": "La2Au2Bi", "space_group": "P4/mbm", "property": "Mössbauer parameters", "of": {"nucleus": "197Au"}, "method": {"name": "r²SCAN+rVV10", "program": "dft", "known_error": "Those of linear gold(I) were 11 to 38% too small, and those of square-planar gold(III) up to 1.9 mm/s off, most of all where the measured one is near zero."}, "notes": ["Spin–orbit coupling is left out, which can move the gradients at and beside Au and Bi. In our tests it moved some heavy elements' by next to nothing, and Bi's in Bi₂Se₃ by over half.", "Where the asymmetry is near 1, the signs and Vzz's axis say little.", "The line was fitted to shifts from −1.47 to +2.45 mm/s, so one outside that range may be further off."], "values": {"sites": {"Au": {"isomer_shift_mm_per_s": null, "quadrupole_splitting_mm_per_s": -1.4, "Vzz_1e21_V_per_m2": -11.6, "asymmetry": 0.93, "Vzz_axis": "at right angles to c (towards a neighbouring Au)"}}}, "structure": {"cell": {"a": 8.055, "c": 4.179}, "sites": [["La", "4g", 0.1747, 0.6747, 0], ["Au", "4h", 0.377, 0.877, 0.5], ["Bi", "2b", 0, 0, 0.5]], "relaxed_in": "r²SCAN+rVV10", "starting_structure": "a calculated one from the Open Quantum Materials Database"}, "ground_state": {"method": "r²SCAN+rVV10", "program": "dft", "energy_above_hull_meV_per_atom": 89, "magnetic_order": "none"}, "notes_on_the_results": {"notes": ["The parameters are for atoms at rest. Velocities are for the γ ray of 77.3 keV. The splitting has the sign of eQVzz, for the ground level's tabulated quadrupole moment Q of +547 mb (Stone, IAEA, INDC(NDS)-0833, 2021).", "At Au the isomer shift comes out as +6.68 mm/s.", "By Löwdin's projections in the DFT code, Au's d orbitals hold 9.59 electrons, and dxy + dx²−y² − (dxz + dyz)/2 − dz² is +0.01, with z along the axis of Vzz. These counts move charge from anions to cations, so they compare only between sites with like neighbours, and to about 0.03 electron. A positive imbalance makes Vzz more positive, but uneven p orbitals, which aren't counted, often outweigh it.", "The isomer shift is against a source in Pt, from the density at the nucleus by a straight line that is fitted to the measured shifts of 12 sites. It misses those by nearly a fifth of their range, so the shift isn't given as a value."]}, "run_times": {"this_property": ["r²SCAN+rVV10 single point with electric field gradients (10 atoms, 1,440 k-points): 79 s on 4 vCPUs (Intel Xeon).", "r²SCAN+rVV10 single point with electric field gradients on a coarser k-mesh as a check (10 atoms, 704 k-points): 76 s on 4 vCPUs (Intel Xeon).", "r²SCAN+rVV10 single point (10 atoms, 350 k-points): 40 s on 4 vCPUs (AMD EPYC).", "Together these used 13 vCPU-minutes."]}}